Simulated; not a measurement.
{"formula": "NbCrFe", "space_group": "Imma", "property": "plasma frequency and Fermi velocity", "method": {"name": "r²SCAN", "program": "The DFT code and BoltzTraP2 26.3.1", "known_error": "In our tests on 28 metals, its plasma frequencies missed the measured ones by 13% in the median and were mostly too high, most of all in the magnets Fe and FeSn, at 1.7 and 2.6 times the measured."}, "notes": ["BoltzTraP2 interpolated the bands from 2573 irreducible k-points. The sums over the Fermi surface are at 300 K, without spin–orbit coupling, averaged over magnetic domains. The plasma frequency is Drude's, unscreened. All electrons are taken to have one mean free path λ, which isn't calculated. Correlations that make electrons heavier are left out.", "These are the figures of the magnetic order that is given, and can change much with that order.", "The remaining notes are on the crystal's structure and ground state.", "r²SCAN puts the magnetic metals Cr, Fe and Co too low in energy beside many of their compounds, so one that has been made can seem unstable, most of all where that element is among its competing phases.", "r²SCAN can give a metal moments that are too large, or that the real one lacks, and can choose the wrong order."], "caution": "The crystal's structure or ground state is in some doubt; see the notes after the results.", "structure": {"cell": {"a": 4.797, "b": 4.864, "c": 7.037}, "sites": [["Nb", "4e", 0, 0.25, 0.6237], ["Cr", "4c", 0.25, 0.25, 0.25], ["Fe", "4a", 0, 0, 0]], "relaxed_in": "r²SCAN", "starting_structure": "a calculated one from the Alexandria database"}, "values": {"plasma_frequency_eV": 2.36, "rms_fermi_velocity_1e5_m_per_s": 1.8, "resistivity_times_mean_free_path_1e-16_ohm_m2": 17.5, "lowest_plasma_frequency_eV": 2.01, "highest_plasma_frequency_eV": 2.78, "resistivity_times_mean_free_path_along_best_axis_1e-16_ohm_m2": 13.1, "resistivity_times_mean_free_path_along_worst_axis_1e-16_ohm_m2": 23.1}, "ground_state": {"method": "r²SCAN", "program": "dft", "energy_above_hull_meV_per_atom": 108, "magnetic_order": "antiferromagnetic"}, "notes_on_the_results": {"notes": ["The plasma frequency is 2.78 eV along b, 2.24 along a and 2.01 along c, with a root mean square of 2.36. On their own k-mesh, these sums have 0.90 states per eV and atom at the Fermi level.", "The resistivity times λ is 13.1 × 10⁻¹⁶ Ω m² along b, 19.2 along a and 23.1 along c, with a harmonic mean of 17.5.", "The remaining notes are on the crystal's structure and ground state.", "Another structure of this formula, one from the Materials Project in space group Amm2, lies 7 meV per atom below the crystal.", "In its magnetic order, a distortion strains the crystal by up to 1.5%, which is averaged out in the structure that is given."]}, "run_times": {"this_property": ["r²SCAN single point with band energies, 13 runs (12 atoms, 540 k-points, spin-polarised): from 36 s (bands at 480 k-points) to 1.9 min (bands at 429 k-points) on 16 vCPUs, summing to 14 min.", "BoltzTraP2, band interpolation and Boltzmann transport, 4 runs (12 atoms, 16 bands): from 8 s (134 irreducible k-points) to 42 s (2,573 irreducible k-points) on 4 vCPUs (AMD EPYC), summing to 67 s.", "Together these used 3.8 vCPU-hours."]}}